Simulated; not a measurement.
{"step": "COOH* → CO2* + H*", "face": "hexagonal MoSi₂(10-11)", "about": "Part of a network of reactions for the thermal atomic layer deposition of MoSi2 on itself. The slab was cut from the crystal at rev-vdW-DF2's lattice (a = 4.612, c = 6.600 Å), and is 6.8 Å thick, with its lowest 45% of atoms held and Si outermost. In rev-vdW-DF2 it had the lowest surface energy, by only 0.7%, of 24 endings of 6 low-index faces that aren't polar, each in its smallest cell, at chemical potentials midway between those of the film's equilibria with its two neighbouring solids. In rev-vdW-DF2's tests of this slab with Cl, CO and an adatom, a finer k-mesh than the energies' moved an energy of adsorption by up to 0.02 eV (1.5%), a wider cell (where the site was the same) by 0.02 eV (1.3%), and more held layers by 0.03 eV (2.0%), where the percentages are of those energies' mean size. The solid MoSi2 of a cycle's reactions is the usual form, against which this one's static energy is +0.028 eV an atom in rev-vdW-DF2. The film is taken to be this form of the crystal, though it may grow in another, or be amorphous.", "method": "Plane-wave PAW DFT in our DFT code. rev-vdW-DF2 made the structures and vibrations, from starts that learned potentials proposed, and r²SCAN+rVV10, optB88-vdW and RPBE are single points on those structures. optB88-vdW is close kin to rev-vdW-DF2, so their agreement shows little, and RPBE has no dispersion, so it binds large fragments too weakly. A star marks what is adsorbed. Each fragment is alone in its cell on a clean face, where a film that grows is crowded and rough. Energies are electronic, with no zero-point energy unless they say so. The slab is Mo18Si42, with its lowest 27 atoms held, in a cell of 1.07 nm² by 22.5 Å, with a dipole correction. Its k-mesh is 2×2 shifted for structures and 3×3 for energies, which are extrapolated from a Gaussian smearing of 0.2 eV. Each energy had a search for lower electronic states. rev-vdW-DF2's also tested for a magnet, and the other methods have spin only where it found one. Wavenumbers are with the slab held still, so by the reduced mass the stretch of a bond to one of its atoms is too low, by up to about half where that atom is much the lighter. Reactants and products are each at their lowest found, and apart, from runs that aren't among those timed here. Atoms count as bonded within 1.22 times the sum of their covalent radii plus 0.1 Å, and hollows of different stacking aren't told apart.", "search": "The learned potential PET-MAD began 18 scans and 40 guesses with the bonds half made, and refined the lowest, which it also tried at 24 other places. Another learned potential climbed from 32 copies of the lowest tops. DFT tried 3 of the lowest paths, and a lower one may exist. Moves between sites and conformers are taken to be faster than the step. One calculator jumped between all these structures, which is the likely cause of any warning on its trajectory's energy.", "known_errors": ["Against 15 barriers of small molecules on Ru, Rh, Ir and NiAl, derived from measurements (three are those of functionals that match molecular beams, one of them RPBE), the mean absolute error was 0.41 eV (46% of the mean size) in rev-vdW-DF2, 0.50 (55%) in r²SCAN+rVV10, 0.35 (39%) in optB88-vdW and 0.16 (18%) in RPBE. On average rev-vdW-DF2 put the 7 from the gas 0.56 eV (77%) too low, the 5 splittings on the surface 0.29 eV (31%) too low and the 3 recombinations 0.28 eV (22%) too high. In rev-vdW-DF2, 29 differences between them of over 0.2 eV (0.87 on average) were 58% off, and 86% had the right sign. So rev-vdW-DF2 missed our pass mark (0.2 eV and 25%, with differences under 50% off and 85% right in sign). RPBE met it. Trends between faces are barely tested. No measured case had a halogen, a precursor or a large ligand, or was on Mo or a silicide.", "A random 162 steps were searched again on PET-MAD alone, about three times as hard and from another seed. In rev-vdW-DF2 its top was over 0.1 eV lower (about 14% of a typical barrier) in 24, and that much higher in 11. Only 10 of the lower ones were converged saddles that lead to the products, and those were at most 0.5 eV lower.", "As a test of the program alone, VASP made r²SCAN+rVV10 single points on the same structures for 1099 steps of smaller fragments without spin. Its barriers differed from our DFT code's by a mean 0.004 eV (0.6% of their mean size), and by at most 0.03."], "outcome": "The top is a saddle that was converged on DFT's forces, with a negative curvature along its mode. DFT relaxations from its two sides gave the structures before and after it. Those could stop at 0.05 eV/Å, so either may be a shelf and no true minimum.", "top_above_the_reactants_eV": {"rev-vdW-DF2": 0.93, "r²SCAN+rVV10": 1.05, "optB88-vdW": 0.96, "RPBE": 0.88, "range": "0.17 eV, 18% of their mean size (0.12 eV without RPBE)"}, "reaction_energy_eV": {"rev-vdW-DF2": -0.28, "r²SCAN+rVV10": -0.23, "optB88-vdW": -0.27, "RPBE": -0.13, "range": "0.15 eV, 66% of their mean size (0.05 eV without RPBE)", "signs": "agree"}, "rates": {"about": "By transition-state theory, at kT/h over the highest in free energy of the top and the two sides, with no tunnelling, diffusion or count of equivalent paths. Where two fragments meet, a constant is per site, and is to be multiplied by both coverages. The adsorbate's atoms vibrate harmonically on a rigid slab, with imaginary modes and those under 50 cm⁻¹ raised to that, which understates the entropy of what is loosely bound.", "°C": [200, 300, 400], "forward": {"rev-vdW-DF2_zero_point_change_to_the_top_eV": -0.21, "rev-vdW-DF2_prefactor_over_the_top_at_300_°C_per_s": "6.8e+12", "log10_rate_constant_per_s": {"rev-vdW-DF2": [5.1, 6.5, 7.5], "r²SCAN+rVV10": [3.8, 5.4, 6.6], "optB88-vdW": [4.7, 6.2, 7.2], "RPBE": [5.6, 6.9, 7.8], "range": [1.8, 1.5, 1.2], "range_without_RPBE": [1.3, 1.1, 0.9]}}, "backward": {"rev-vdW-DF2_zero_point_change_to_the_top_eV": -0.08, "rev-vdW-DF2_prefactor_over_the_top_at_300_°C_per_s": "2.1e+13", "log10_rate_constant_per_s": {"rev-vdW-DF2": [1.2, 3.4, 4.9], "r²SCAN+rVV10": [0.5, 2.8, 4.4], "optB88-vdW": [1.0, 3.2, 4.8], "RPBE": [3.3, 5.1, 6.4], "range": [2.8, 2.3, 2.0], "range_without_RPBE": [0.7, 0.6, 0.5]}}}, "in_rev-vdW-DF2": {"apart": {"COOH*": "O to 1 Si; C to 1 Mo", "H*": "H to 1 Mo and 1 Si", "CO2*": "O to 1 Si (×2); C to 1 Mo and 2 Si"}, "along_the_path": {"before": {"eV_against_the_top_on_the_structures_mesh": -0.74, "parting_O3–H4_Å": 0.98, "bonded": "O to 1 Si; C to 1 Mo and 1 Si"}, "top": {"eV_against_the_top_on_the_structures_mesh": 0.0, "parting_O3–H4_Å": 1.41, "bonded": "O to 1 Si; C to 1 Mo and 1 Si; H to 1 Si"}, "after": {"eV_against_the_top_on_the_structures_mesh": -0.61, "parting_O3–H4_Å": 2.5, "bonded": "O to 1 Si; C to 1 Mo and 2 Si; H to 1 Mo and 1 Si"}}, "at_the_top": {"bonds_to_the_slab_Å": {"O1–Si(s)": [1.74], "C2–Mo(s)": [2.21], "C2–Si(s)": [2.31], "H4–Si(s)": [1.7]}, "own_bonds_Å": {"O1–C2": 1.36, "C2–O3": 1.25}, "bader_charge_e": -1.29, "bader_charges_e": {"O1": -1.3, "C2": 1.07, "O3": -1.08, "H4": 0.02}, "work_function_eV": {"clean": 5.07, "with_it": 5.43}, "d_band_centre_of_the_bonded_atoms_when_clean_eV": -0.1, "largest_move_of_a_slab_atom_Å": 0.35, "wavenumbers_cm-1": "1150i 112 167 252 344 450 492 748 789 860 1044 1519", "structure_Å": "O1 0.00 0.00 1.11; C2 -1.34 0.08 0.90; O3 -2.10 -0.13 1.87; H4 -3.27 -0.43 1.14; Si(s) 0.41 -0.34 -0.55; Mo(s) -2.13 0.41 -1.14; Si(s) -4.48 -1.01 0.10"}}, "notes_on_the_results": {"doubts": ["COOH* moves an atom of the slab by 0.85 Å, so it doesn't simply lie on the face as that was cut."]}, "run_times": ["a search for a fragment's poses with the learned potential PET-MAD (64 atoms): 452 s on 16 vCPUs (AMD EPYC).", "a search for a step's saddles with the learned potential PET-MAD (64 atoms): 716 s on 16 vCPUs (Intel Xeon).", "rev-vdW-DF2 search for a saddle and its ends in our DFT code, with the learned potential PET-MAD choosing the steps, 2 runs (64 atoms): 244 to 1,007 s each on 16 vCPUs (Intel Xeon).", "rev-vdW-DF2 relaxation of a slab in our DFT code (60 atoms): 35 s on 16 vCPUs (Intel Xeon).", "rev-vdW-DF2 single point on a slab in our DFT code, with a search for lower electronic states, 3 runs (60 to 64 atoms): 17 to 202 s each on 16 vCPUs (AMD EPYC, Intel Xeon).", "r²SCAN+rVV10 single point on a slab in our DFT code, with a search for lower electronic states, 2 runs (60 to 64 atoms): 61 to 64 s each on 16 vCPUs (AMD EPYC).", "optB88-vdW single point on a slab in our DFT code, with a search for lower electronic states, 2 runs (60 to 64 atoms): 101 to 125 s each on 16 vCPUs (Intel Xeon).", "RPBE single point on a slab in our DFT code, with a search for lower electronic states, 2 runs (60 to 64 atoms): 34 to 71 s each on 16 vCPUs (Intel Xeon).", "searches for saddles and their ends with a learned potential, and not DFT (64 atoms): 21 s on one shared H100.", "rev-vdW-DF2 force constants of an adsorbate by finite differences in our DFT code (64 atoms): 141 s on 16 vCPUs (AMD EPYC)."]}